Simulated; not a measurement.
{"formula": "Fe4O5", "space_group": "Cmcm", "property": "surface energy and band edges", "of": {"face": "(0 0 1)", "terminations": ["half a plane of FeO, with O at 1.28 Å beneath it as cut", "half a plane of FeO, with O at 1.28 Å beneath it as cut"]}, "method": {"name": "r²SCAN+U (U = 2.5 eV on Fe) on a slab", "program": "dft"}, "notes": ["Those differ slightly, which adds to the error of any difference between the runs, and can by itself fail a check.", "The cut leaves half of one plane on each side, and a face that ends in a whole plane can have very different values.", "The cut breaks 27.9 Fe–O (2.01 to 2.14 Å) bonds per nm², for the two new faces together.", "The slab's two sides end in the same planes, but their atoms may lie differently, so its energy and stress are their means, and any pair of numbers has one for each.", "In the slab, the orbitals that have a U started from the crystal's own filling. The free atoms were slightly shaken. The outer ions' other fillings weren't searched, and one may lie lower.", "The slab is bare and stoichiometric. A learned potential (PET-OMat) chose its cut and starting positions, from which r²SCAN+U relaxed it.", "The remaining notes are on the crystal's structure and ground state.", "In our tests on oxides, the gap in r²SCAN with a U missed measured ones by 0.5 eV on average, and was about as often too wide as too narrow.", "r²SCAN+U can choose the wrong magnetic order, or give one to a crystal that really has none."], "caution": "Some of these results are doubtful; see the notes after them.", "structure": {"cell": {"a": 2.885, "b": 9.946, "c": 12.593}, "sites": [["Fe", "4a", 0, 0, 0], ["Fe", "4c", 0, 0.4944, 0.25], ["Fe", "8f", 0, 0.2625, 0.6156], ["O", "4c", 0, 0.8458, 0.25], ["O", "8f", 0, 0.0793, 0.1484], ["O", "8f", 0, 0.3654, 0.0358]], "relaxed_in": "r²SCAN+U (U = 2.5 eV on Fe)", "starting_structure": "a measured one from the Crystallography Open Database", "slab": {"atoms": 36, "thickness_A": 12.6, "surface_cell": {"a": 5.17, "b": 5.77, "gamma": 74.0}}}, "values": {"mean_surface_energy_J_per_m2": null, "ionisation_energy_eV": null, "electron_affinity_eV": null}, "ground_state": {"method": "r²SCAN+U", "program": "dft", "energy_above_hull_meV_per_atom": 68, "magnetic_order": "antiferromagnetic", "kind_of_order_is_decided_in_this_method": false}, "notes_on_the_results": {"notes": ["The slab, or the cell that it's set against, may not have kept the crystal's state of spins and orbitals. More than 3.5 Å below the face, neighbouring atoms move 1.1 Å against each other as the slab relaxes, so it may no longer be a piece of this crystal. So its figures are unreliable, and none is given as a value.", "The remaining notes are on the crystal's structure and ground state.", "An atom of Fe has a shortest bond of 2.03 Å, against 2.20 in the starting structure.", "The lowest calculated mixture of competing phases rests on the fitted energy of Fe, with which that metal's compounds are usually off by 0.1 eV for each of its atoms, and seldom by over 0.3. Alloys and other metal-rich compounds of Fe are left out in r²SCAN+U, and one of them might lower the mixture.", "The magnetic order is undecided, since the lowest states are too close to rank with confidence.", "In its magnetic order, a distortion shifts atoms by up to 0.03 Å, which is averaged out in the structure that is given."], "on_the_method": {"known_error": "None applies, since it gives no value."}}, "run_times": {"this_property": ["The learned potential PET-OMat, first guess at the structure, which DFT may not use (36 atoms): 13 s on 4 vCPUs (AMD EPYC).", "The learned potential PET-OMat, screening and relaxations of candidate slabs, 5 runs: from 9 s (at most 96 atoms) to 17 min (at most 191 atoms, 12 faces) on 16 vCPUs (AMD EPYC), summing to 27 min.", "r²SCAN+U relaxation in a fixed cell, 7 runs (spin-polarised): from 4.7 min (36 atoms, 90 k-points, 6 steps) to 52 min (108 atoms, 8 k-points, cell with vacuum, 33 steps) on 16 vCPUs, summing to 1.8 h.", "r²SCAN+U relaxation in a fixed cell (180 atoms, 8 k-points, spin-polarised, cell with vacuum, 7 steps): 13 min on 32 vCPUs (AMD EPYC).", "r²SCAN+U single point, 12 runs (spin-polarised): from 26 s (36 atoms, 90 k-points) to 11 min (72 atoms, 30 k-points, cell with vacuum) on 16 vCPUs (AMD EPYC), summing to 34 min.", "r²SCAN+U single point, 2 runs (spin-polarised, cell with vacuum): 8.4 min (180 atoms, 15 k-points) and 15 min (72 atoms, 110 k-points) on 32 vCPUs (AMD EPYC).", "r²SCAN+U single point with band energies (180 atoms, 15 k-points, bands at 17 k-points, spin-polarised, cell with vacuum): 14 min on 32 vCPUs (AMD EPYC).", "r²SCAN+U single point with band energies, 3 runs (spin-polarised): from 12 s (36 atoms, 20 k-points, bands at 1 k-point) to 6.7 min (72 atoms, 30 k-points, bands at 38 k-points, cell with vacuum) on 16 vCPUs (AMD EPYC), summing to 7.2 min.", "HSE06 single point with band energies (36 atoms, 20 k-points, bands at 4 k-points, spin-polarised): 2.0 min on 16 vCPUs (AMD EPYC).", "PBEsol+U single point, 2 runs (36 atoms, 10 k-points, spin-polarised): 28 to 42 s each on 4 vCPUs (Intel Xeon).", "PBEsol+U search for the lowest filling of the orbitals (36 atoms, 10 k-points, spin-polarised, light settings): 41 s on 16 vCPUs (AMD EPYC).", "HSE06 single point with band energies (36 atoms, 20 k-points, bands at 4 k-points, spin-polarised): 19 min on 16 vCPUs (AMD EPYC).", "HSE06 single point, with its SCF unconverged, 2 runs (108 atoms, 6 k-points, spin-polarised, cell with vacuum): 76 min to 2.4 h each on 32 vCPUs (Intel Xeon).", "HSE06 single point, with its SCF unconverged (36 atoms, 12 k-points, spin-polarised, cell with vacuum): 3.6 min on 16 vCPUs (AMD EPYC).", "r²SCAN+U relaxation in a fixed cell (36 atoms, 20 k-points, spin-polarised, cell with vacuum, 7 steps): 15 min on 16 vCPUs (AMD EPYC).", "HSE06 single point (36 atoms, 12 k-points, spin-polarised, cell with vacuum): 46 min on 16 vCPUs (AMD EPYC).", "r²SCAN+U single point, with its SCF unconverged, 2 runs (72 atoms, 30 k-points, spin-polarised, cell with vacuum): 2.2 h each on 16 vCPUs (AMD EPYC).", "r²SCAN+U single point, out of memory (72 atoms, 30 k-points, spin-polarised, cell with vacuum): 7 s on 32 vCPUs (AMD EPYC).", "Together these used 282 vCPU-hours.", "These runs were for 5 cuts of its faces together."]}}